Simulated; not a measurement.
{"property": "adsorption energy beyond DFT", "adsorbate": "ZrCl4", "adsorbate_name": "zirconium tetrachloride", "adsorbate_formula": "Cl4Zr", "surface": "bare α-Al₂O₃(0001)", "series": ["Adsorption of compounds of Zr on bare α-Al₂O₃(0001), changing the ligands", "Adsorption of the compounds MCl4 on bare α-Al₂O₃(0001), changing the central atom M", "Adsorption of ZrCl4 on bare oxides, changing the oxide", "Adsorption of ZrCl4 on bare Al₂O₃, changing its form and face", "Adsorption of ZrCl4 on α-Al₂O₃(0001), changing how the surface is ended"], "definition": "The energy of the slab with one adsorbate, less those of the relaxed clean slab and the free adsorbate, so that a negative one means binding. It has no zero-point, thermal or spin–orbit term.", "slab": "The slab was cut from the bulk crystal, with 4 Al–O₃–Al layers, of which the lowest is held. Its back is bare and relaxed. Its cell has 56 Al and 84 O, and one adsorbate on one side, which is 0.73 per nm².", "structures": "A value beyond DFT is from single points on r²SCAN+rVV10's lattice and structures, and not at its own minimum. The structure with the adsorbate is the lowest found in which it stays whole, from poses that learned potentials proposed. Its Zr is bonded to 3 O of the surface; 3 of its Cl are each bonded to 1 Al of the surface.", "methods": {"RPA": "Exact exchange and the RPA's correlation on PBEsol's orbitals, with PAW, cutoffs of 570 eV for the orbitals and 200 eV for the response, and the DFT code's own corrections for that cutoff and for the mesh. It takes the whole slab, without spin, in a cell 20 Å high, with the Γ point, and the free adsorbate in a box. rSE adds renormalised single excitations.", "the functionals": "Plane-wave PAW DFT, with a dipole correction and Gaussian smearing of 0.01 eV, extrapolated to none. r²SCAN+rVV10 relaxed the slabs at a cutoff of 570 eV with the Γ point. rev-vdW-DF2, RPBE-D3, HSE06-D3 and ωB97M-V are self-consistent single points on those structures, at 510 eV (570 for ωB97M-V). D3 is the dftd3 library's, with zero damping for RPBE and Becke–Johnson damping for HSE06. The free adsorbate is in a box, at Γ. The DFT code's cutoffs are the middle of a smooth edge, and its single points have its search for lower electronic states. The slab's runs have no spin, and that with the adsorbate was tested for a magnetic state."}, "known_errors": {"beyond DFT": "This sort of face and adsorbate is unchecked against measurements. Against 25 measured energies of small molecules on bare MgO, TiO₂ and ZnO, RPA+rSE erred by 0.15 eV (24%) on average, nearly all by binding too strongly, which met our marks; RPA erred by 0.09 eV (15%) on average, which met our marks; r²SCAN+rVV10 erred by 0.12 eV (20%) in the same cases. rSE can overshoot in bonds to a metal with an empty d shell, as it did by 0.23 eV (29%) against 13 measurements on TiO₂. In 76 adsorptions on covalent faces, mostly weak ones (with a median of 0.4 eV), correcting a cluster to CCSD(T) moved RPA+rSE by 0.03 eV (6%) on average, and the RPA alone lay 0.09 eV (17%) from the result. In tests of convergence alone, a finer mesh or a higher response cutoff moved the RPA by 0.01 eV (1%) on average.", "the functionals": "Against 25 measured energies of small molecules on bare MgO, TiO₂ and ZnO, r²SCAN+rVV10 passed our check. It missed them by 0.12 eV on average (20% of their mean), always binding too strongly, and changes between like cases by 0.08 eV (23%). The other methods' errors in the energies were 9% in rev-vdW-DF2, 17% in RPBE-D3, 24% in HSE06-D3 and 19% in ωB97M-V. None of those adsorbates had Cl or Zr, so this case counts as unchecked. In 76 adsorptions of molecules on silicon and, less often, its oxide and nitride, mostly weak ones, the mean differences from our values corrected to CCSD(T) were 8% (0.05 eV) for r²SCAN+rVV10, 10% for rev-vdW-DF2, 12% for ωB97M-V, 15% for RPBE-D3 and 17% for HSE06-D3. In 70 random cases, two searches that were at least as thorough as this one differed by over 0.05 eV in five (by up to 1.2 eV, or about 50%), and in a sixth only one of them found a minimum with the molecule whole. So a lower structure is missed in a few per cent or more. In 25 cases, 1.3 to 2 times the area moved the energy by 0.02 eV on average (1%), and 0.19 at most. In 27 cases on nine crystalline faces, a slab half as thick again moved it by 0.01 eV on average (1%) and 0.08 at most, but on rutile TiO₂(110) the thickness moved it by up to 0.3 eV (12%)."}, "adsorption_energy_eV": {"RPA+rSE": -4.37, "RPA": -4.04, "r²SCAN+rVV10": -4.38, "rev-vdW-DF2": -3.99, "RPBE-D3": -3.77, "HSE06-D3": -4.66, "ωB97M-V": -4.51}, "agreement": "All the methods agree on the sign.", "parts_of_RPA+rSE_eV": {"without_correlation": -2.52, "RPA_correlation": -1.52, "single_excitations": -0.33}, "structure": {"about": "In Å, from the slab's nearest atom, with z along the outward normal.", "cell_ang": [[12.576, 0.0, 0.0], [-6.288, 10.891, 0.0], [0.0, 0.0, 28.0]], "adsorbate": ["Zr 0.45 -1.27 1.59", "Cl 1.03 0.75 2.78", "Cl -0.25 -3.54 2.61", "Cl -1.84 -0.36 2.47", "Cl 2.88 -1.73 2.51"], "nearest_atoms_of_the_slab": ["O 0.00 0.00 0.00", "O 1.68 -1.91 -0.04", "Al 3.17 -0.97 0.41", "Al -1.64 0.63 0.44", "Al -0.58 -4.10 0.41", "O -0.78 -2.37 -0.02", "O -2.76 -0.44 -0.25", "Al 0.30 -1.49 -1.45", "O 0.96 -4.61 -0.13", "O 4.64 -1.56 -0.14", "O 2.73 0.61 -0.10", "O 0.82 2.62 -0.08", "O 3.61 -3.94 -0.09", "O -1.85 -5.12 -0.08", "Al 1.22 1.10 -0.95", "O -1.77 2.24 -0.08", "Al 2.10 -3.54 -0.98", "Al -2.37 -1.99 -0.99"]}, "run_times": ["the RPA on PBEsol's orbitals, in the DFT code (145 atoms): 57 s on one H200.", "the RPA on PBEsol's orbitals, in the DFT code (140 atoms): 59 s on one H100.", "the RPA on PBEsol's orbitals, for the free adsorbate, in the DFT code (5 atoms): 24 s on one H200."]}